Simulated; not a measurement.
{"formula": "Ba2In2O5", "space_group": "C2/c", "property": "lattice thermal conductivity", "of": {"temperature_K": 300}, "method": {"name": "the phonons' Boltzmann equation by relaxation times, with three-phonon and isotope scattering, and wave-like tunnelling between branches, on forces from r²SCAN", "program": "The DFT code and phono3py 4.13, with our own scripts for the force constants", "known_error": "In our tests near 300 K, some in PBEsol, crystals that were too anharmonic for this method or had imaginary modes came out at 0.3 to 4 times the measured value."}, "notes": ["The crystal is taken as perfectly ordered, and any mixing of its elements on one kind of site, as in a solid solution, would usually lower the conductivity, and greatly if their masses differ widely.", "An element's sites are numbered in the order in which the structure lists them.", "The remaining notes are on the crystal's structure and ground state.", "The gap of an oxide of Zn, Cd, In or tetravalent Sn in r²SCAN is often half the real one."], "caution": "Some of these results are doubtful; see the notes after them.", "values": {"conductivity_W_per_m_K": null}, "structure": {"cell": {"a": 10.415, "b": 5.986, "c": 10.404, "beta": 113.13}, "sites": [["Ba", "4c", 0.25, 0.25, 0], ["Ba", "4e", 0, 0.2306, 0.25], ["In", "8f", 0.1385, 0.2297, 0.6383], ["O", "4a", 0, 0, 0], ["O", "4d", 0.25, 0.25, 0.5], ["O", "4e", 0, 0.7479, 0.25], ["O", "8f", 0.2011, 0.445, 0.2052]], "relaxed_in": "r²SCAN", "starting_structure": "a calculated one from the Materials Project"}, "ground_state": {"method": "r²SCAN", "program": "dft", "energy_above_hull_meV_per_atom": 34, "magnetic_order": "none"}, "notes_on_the_results": {"notes": ["The conductivity isn't settled, since the fitted force constants give imaginary phonons, among them one of 12i cm⁻¹ at Γ, with 61% of its kinetic energy on O (39% on O1 and 11% on O3) and 34% on Ba (33% on Ba1), so the crystal may be unstable at 0 K in this method, though the error from the fit or the k-points can be as large in a soft mode.", "With the imaginary modes simply left out, phono3py gives 1.3 W/(m K) at 300 K, as a mean over directions, with principal values from 1.0 to 1.7. That is by relaxation times and tunnelling, and without four-phonon scattering. It may be far off, and counts as no value. In our test in DFT, five real crystals with modes of up to 110i cm⁻¹ came out at 0.3 to 1.9 times their measured conductivities.", "Its harmonic spectrum, by frozen waves, leaves it unsettled whether any mode is imaginary. The lowest came out at 11i cm⁻¹ at Γ.", "The remaining notes are on the crystal's structure and ground state.", "Another structure of this formula, one from the Materials Project in space group Ima2, lies 33 meV per atom below the crystal."]}, "run_times": {"this_property": ["Drawing of randomly displaced supercells: 2 s on 4 vCPUs (AMD EPYC).", "r²SCAN single point, 82 runs: from 10 s (54 atoms, 2×2×2 k-mesh) to 34 s (90 atoms, 12 k-points) on 16 vCPUs, summing to 24 min.", "r²SCAN DFPT permittivity and Born charges with their ground state (18 atoms, 81 k-points, further k-points of its own for the field's response): 1.7 min on 16 vCPUs (AMD EPYC).", "phono3py, harmonic phonons, after a fit of force constants to given forces (18 atoms, 350 q-points): 1.9 min on 16 vCPUs (Intel Xeon).", "phono3py, phonon Boltzmann transport by relaxation times with three-phonon scattering, after a fit of force constants to given forces (18 atoms, 350 q-points): 4.8 min on 16 vCPUs (Intel Xeon).", "Together these used 8.7 vCPU-hours."]}}